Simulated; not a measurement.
{"formula": "SrSO4", "space_group": "Pnma", "property": "point defect", "of": {"defect": "N on O's site", "site": ["O", "8d", 0.0781, 0.0249, 0.8104]}, "method": {"name": "r²SCAN supercell at one k-point, searched from several starting structures in PBEsol, relaxed in VASP, given its energies by single points in our DFT code, corrected for its size, and set against HSE06's band edges", "program": "VASP 6.6.1 for the supercells' structures, with our DFT code for their energies, our DFT code for the band edges and the permittivity, and pydefect 0.10.1 for the correction", "known_error": "Twenty-four acceptors' levels were 0.26 eV from measured ones on average, and mostly too deep; formation energies were 0.5 eV off for Schottky and Frenkel pairs, nearly all in halides, and a like calculation of neutral oxygen vacancies was 0.8 eV off. All those tests but the oxygen vacancies' had VASP's energies for the supercells, and not our DFT code's. The cells weren't relaxed again in our DFT code, which would usually change the energies only slightly. A capture's relaxation and emission peak are more sensitive to that."}, "notes": ["The remaining notes are on the crystal's structure and ground state.", "The gap in r²SCAN is typically 20 to 30% too narrow, by our tests."], "caution": "Some of these results are doubtful; see the notes after them.", "values": {"host_band_gap_eV": 8.09, "stable_charges": null, "transition_levels": [{"charges": "+2/+1", "above_valence_band_eV": 1.43, "below_conduction_band_eV": 6.67}, {"charges": "+1/0", "above_valence_band_eV": 1.6, "below_conduction_band_eV": 6.5}, {"charges": "0/-1", "above_valence_band_eV": 2.7, "below_conduction_band_eV": 5.4}], "formation_energy_with_fermi_level_at_valence_band_top_eV": {"+3": null, "+2": null, "+1": null, "0": 3.76, "-1": 6.45}, "formation_energy_with_fermi_level_in_mid_gap_eV": 2.41, "growth_for_these_energies": {"favours_the_defect": "most", "chemical_potentials_from_elements_at_0_K_eV": {"N": -1.03, "O": -2.4}, "in_equilibrium_with": ["N₂ gas at 1000 K and 1 bar", "solid SrS from the Materials Project"]}, "unpaired_electrons": {"+2": null, "+1": null, "0": 1, "-1": 0}, "capture_of_a_carrier": {"charge_before": 0, "captures": "electron", "zero_phonon_line_eV": 5.4, "relaxation_energy_eV": 1.78, "mean_phonon_energy_meV": 79, "huang_rhys_factor": null, "classical_barrier_to_nonradiative_capture_eV": null, "emission_peak_if_radiative_eV": 3.61, "emission_width_at_300_K_eV": 0.93}}, "structure": {"cell": {"a": 8.361, "b": 5.353, "c": 6.883}, "sites": [["Sr", "4c", 0.1838, 0.25, 0.1572], ["S", "4c", 0.0629, 0.25, 0.6842], ["O", "4c", 0.1952, 0.25, 0.542], ["O", "4c", 0.4057, 0.25, 0.9095], ["O", "8d", 0.0781, 0.0249, 0.8104]], "relaxed_in": "r²SCAN", "starting_structure": "a measured one from the Crystallography Open Database"}, "ground_state": {"method": "r²SCAN", "program": "our DFT code", "energy_above_hull_meV_per_atom": 0, "magnetic_order": "none"}, "notes_on_the_results": {"notes": ["Charges from +3 to −1 were calculated, in a supercell of 96 atoms whose images lie 10.8 Å apart. There, at one mean-value k-point, away from Γ, VASP relaxed 21 defect structures with PBEsol, and then, with r²SCAN, the best at each charge that the defect held. A relaxation stops, often at its first step in the second functional, once it is predicted to gain under 4 meV more in the first or 8 meV in the second, and that gain is counted. One that runs out of steps may have up to 50 meV left. The size correction (after Kumagai and Oba) uses a static permittivity of 8 to 38 by axis. Of three sites it is on the one that is lowest at a charge of −1, by 0.00 and 0.01 eV in PBEsol. Its other charges were started only there, and on another site its levels may differ.", "Aligned by the mean electrostatic potential, HSE06's valence-band top lies 0.84 eV below r²SCAN's, and its conduction-band bottom 0.30 eV above r²SCAN's, whose gap is 6.96 eV with the supercell's settings. Unless it is said below, a deep level stays put while those edges move, so its depth changes by that edge's shift.", "The formation energies and levels are from single points in our DFT code with r²SCAN, at the same k-point, on the structures that VASP relaxed: the perfect cell's and the defect's at charges of +3, +2, +1, 0 and −1. The elements' energies are our DFT code's too, as the chemical potentials are. The structures, the spins, the orbitals that decide which states count and the relaxation that follows a capture are VASP's. So are r²SCAN's own gap and band edges above, and the energy by which the perfect crystal traps a carrier, which therefore compares only roughly with the energies here.", "At a charge of −1, it has 1 S at 1.49 Å, where O had 1 S at 1.49 Å. At a charge of 0, with one unpaired electron and 71% of the atoms' spin on one N, it has 1 S at 1.55 Å, where O had 1 S at 1.49 Å. At a charge of +1, with two unpaired electrons and 69% of the atoms' spin on one N, it has 1 S at 1.61 Å, where O had 1 S at 1.49 Å. At a charge of +2, with one unpaired electron and 62% of the atoms' spin on one N, it has 1 O at 1.36 Å, where O had 1 S at 1.49 Å (of which 1 S is now 1.70 Å away), and lies 1.7 Å off the site, and one O atom has moved 1.4 Å towards the defect's site.", "At a charge of +3 it or the atoms near it can rearrange, but the best such structure that was found didn't come out stable: it has 1 O at 1.35 Å, where O had 1 S at 1.49 Å (of which 1 S is now 1.81 Å away), and lies 1.6 Å off the site.", "At a charge of 0 the defect can capture an electron from the conduction-band bottom, which frees 5.40 eV. The atoms then move, by 5.4 amu^½ Å in mass-weighted distance, and give 1.78 eV to phonons, so the emission peaks at 3.61 eV. Of that relaxation, 0.56 eV is the correction for the cell's size, mostly for the ions' polarisation beyond it. The motion and its forces are only those within the cell. By the forces that set off that motion, the phonons' mean energy is 79 meV. That makes the band 0.89 eV wide at half its height in the cold, and 0.93 eV at 300 K. The classical barrier to capture and the Huang–Rhys factor are too sensitive to the small forces that were left on the initial structure to be given. Any error in HSE06's gap passes into these energies. Stiff modes rule the phonons' mean energy, and far softer ones the atoms' motion, so a Huang–Rhys factor made from that energy couldn't be trusted. The electron is taken from its band's edge, though by this method it first traps itself in this crystal, by 1.93 eV, which would lower the zero-phonon line by as much. In our tests in GaN, this method's emission peaks were 0.15 to 0.9 eV too low.", "The spin isn't settled, since with no unpaired electrons the charge of +1 lies only about 0.09 eV higher than with two.", "N₂ and O₂ are taken as no richer than at 1000 K and 1 bar, and all else is at 0 K. With the Fermi level less than 1.64 eV below the conduction-band bottom its energy is below zero, so it would form until it had pushed the Fermi level back.", "The charge +1 came out stable by no more than this method's error, so it may not be stable at all. Each charge's spin was chosen at a k-point that splits degenerate levels, and in PBEsol unless another came close there, so a higher one may be the true one. Only the nearest neighbours are listed, so longer bonds may be left out. HSE06 often makes so wide a gap too narrow, by a few tenths of an eV or, in the widest, by over 2 eV, so levels may lie further from one edge or both than is given, and one just inside the true gap may be missed. The edges' error also passes into the formation energies of charged states, and of those with a shallow or localised carrier.", "Another form of this crystal is 2 meV per atom lower, so this one may be unstable to a distortion that this supercell can't hold.", "With two or more holes, this defect may have a lower structure than the search found, since the atoms around it can then bond or move in more ways than were tried. So the values that this is likeliest to change aren't given, and the others are for the structures that were found."]}, "run_times": {"this_property": ["Our DFT code, r²SCAN single point (24 atoms, 36 k-points): 10 s on 4 vCPUs (AMD EPYC).", "Our DFT code, HSE06 single point with band energies (24 atoms, 24 k-points, bands at 3 k-points): 70 s on 16 vCPUs (AMD EPYC).", "Our DFT code, r²SCAN single point with band energies (24 atoms, 90 k-points, bands at 4 k-points): 19 s on 4 vCPUs (AMD EPYC).", "Our DFT code, r²SCAN DFPT Γ-point phonons, permittivity and Born charges with their ground state (24 atoms, 36 k-points, further k-points of its own for the field's response): 47 s on 16 vCPUs (AMD EPYC).", "pydefect, finite-size charge corrections, 25 runs: 2 to 4 s each on 4 vCPUs, summing to 70 s.", "Our DFT code, r²SCAN single point, 6 runs (96 atoms, 1 k-point): from 26 s to 2.0 min (spin-polarised) on 4 vCPUs (Intel Xeon), summing to 6.2 min.", "Its runs, timed or not, include those on the perfect crystal, and any on an element, but not those behind its hull of competing phases."]}}